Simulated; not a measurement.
{"formula": "FeCr2S4", "space_group": "Fd-3m", "property": "relaxed structure and ground state", "method": {"name": "rVV10", "program": "VASP 6.6.1", "in_general": "The crystal is relaxed with density functional theory in VASP, a plane-wave PAW code, using rVV10, a nonlocal van der Waals functional, with spin. DFT starts from a learned potential's guess (PET-MAD or PET-OMat) where that lies near the starting structure, and from the starting structure too where the guess goes far. A few collinear magnetic orders are tried wherever a moment survives, and the relaxation keeps the starting symmetry unless such an order lowers it. All this is at 0 K, for perfectly ordered crystals, without zero-point energy, spin–orbit coupling or a Hubbard U. VASP gives the energies, forces and stresses, and our own optimiser moves the atoms and the cell, with the stress corrected for the finite cutoff.", "caveats": ["This functional's exchange is a GGA's, which makes a magnetic insulator's gap far too narrow, or closes it. In our test rev-vdW-DF2 gave NiCl₂ 1.0 eV, where HSE06 gave 4.2.", "The ground state's runs didn't search the filling of the open d or f shell, so a state of lower energy, perhaps with a gap, may have been missed."]}, "notes": ["This functional's exchange is a GGA's, which makes a magnetic insulator's gap far too narrow, or closes it. In our test rev-vdW-DF2 gave NiCl₂ 1.0 eV, where HSE06 gave 4.2."], "structure": {"origin_choice": 2, "cell": {"a": 9.948}, "sites": [["Fe", "8a", 0.125, 0.125, 0.125], ["Cr", "16d", 0.5, 0.5, 0.5], ["S", "32e", 0.2576, 0.2576, 0.2576]], "relaxed_in": "rVV10", "starting_structure": "a measured one from the Crystallography Open Database", "before_relaxation": {"space_group": "Fd-3m", "origin_choice": 2, "cell": {"a": 9.998}, "sites": [["Fe", "8a", 0.125, 0.125, 0.125], ["Cr", "16d", 0.5, 0.5, 0.5], ["S", "32e", 0.258, 0.258, 0.258]]}}, "values": {"volume_Å3_per_atom": 17.58, "density_g_per_cm3": 3.89, "formation_energy_eV_per_atom": -0.665, "band_gap_eV": 0.0, "magnetic_order": "ferrimagnetic", "net_spin_moment_μB_per_formula_unit": 2.0, "largest_atomic_spin_moment_μB": 2.89}, "measured": ["Measured at an unlisted temperature: a = 9.998 Å (Riedel et al., Journal of Solid State Chemistry, 1981; COD 9012149). The relaxed volume is 1.5% smaller. In the measured cell, the relaxed fractional coordinates put every atom within 0.01 Å of its measured place."], "notes_on_the_results": {"notes": ["Relaxed FeCr₂S₄: space group Fd-3m, 14 atoms in the primitive cell, 17.58 Å³ per atom, 3.89 g/cm³", "Neighbours: Fe has 4 S at 2.28 Å [FeS₄ tetrahedron]. Cr has 6 S at 2.41 Å [CrS₆ octahedron, angles 86 to 94°]. S has 1 Fe at 2.28 Å and 3 Cr at 2.41 Å. The shortest Cr–Cr distance is 3.52 Å.", "Formation energy: −0.665 eV per atom, from ferromagnetic bcc Fe (space group Im-3m), antiferromagnetic bcc Cr (space group Im-3m) and orthorhombic S₈ (space group Fddd).", "Magnetism: ferrimagnetic, with a net moment of 2.00 μB per formula unit (μ₀M = 0.190 T). Spins are parallel out to 3.52 Å, and opposed in all of the Cr–Fe pairs at 4.12 Å and in none of the Fe–Fe pairs at 4.31 Å. The moments within atomic spheres, whose radii are about 0.4 of each atom's shortest bond and so grow with it, are Fe −2.89, Cr 2.52, S −0.09 μB.", "This is the lowest state found from 18 collinear starts. On the structure relaxed from parallel spins, rougher runs with fewer k-points give the states these energies in meV per Fe or Cr atom, by the share of pairs that are opposed: this order (none of Cr–Cr at 3.55 Å, all of Cr–Fe at 4.16 Å and none of Fe–Fe at 4.35 Å), −144; half of Cr–Cr at 3.55 Å, 3/4 of Cr–Fe at 4.16 Å and none of Fe–Fe at 4.35 Å, −111; none of Cr–Cr at 3.55 Å, half of Cr–Fe at 4.16 Å and all of Fe–Fe at 4.35 Å, −94; parallel, 0. With each relaxed and with the full k-points, this state lies 151 meV per Fe or Cr atom below parallel spins. The list leaves out further states, from −92 up.", "Band gap (rVV10): none, so it is a metal. The density of states at the Fermi level, averaged over about 0.1 eV, is 0.54 per eV per atom. Its spin polarisation is 98%, in favour of the majority spin. It is on the verge of being a half-metal, and isn't counted as one: the minority spin has a gap of 0.25 eV, with the Fermi level within 0.05 eV of its lower edge."]}, "run_times": {"this_calculation": ["VASP, rVV10 single point, 22 runs (14 atoms): from 65 s (5×5×5 k-mesh, light settings) to 4.5 min (6×6×6 k-mesh, spin-polarised) on 16 vCPUs, summing to 67 min.", "VASP, rVV10 single point (28 atoms, 64 k-points, spin-polarised, light settings): 23 min on 32 vCPUs (Intel Xeon).", "The learned potential PET-OMat, finite-difference Hessian to precondition DFT's relaxation, 2 runs (14 atoms): 8 to 9 s each on 4 vCPUs (AMD EPYC).", "VASP, rVV10 relaxation, 2 runs (14 atoms, 5×5×5 k-mesh, spin-polarised, 3 steps): 7.2 to 7.7 min each on 16 vCPUs (AMD EPYC).", "VASP, rVV10 single point with band energies (14 atoms, 6×6×6 k-mesh, bands at 36 k-points, spin-polarised): 7.8 min on 16 vCPUs (AMD EPYC).", "Together these used 36 vCPU-hours."]}}